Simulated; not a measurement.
{"film": "amorphous In–Ga–Zn oxide (In:Ga:Zn = 5:1:3)", "defect": "one H in an oxygen vacancy", "method": "Plane-wave PAW DFT in VASP 6.6.1, with the potentials In_d, Ga_d_GW, Zn, O and H, at 450 eV, in a periodic amorphous cell of about 72 metal atoms, made self-consistent at the one k-point (¼, ¼, ¼). Each run begins with a rough one in PBEsol, which in a charged cell gives a BRMIX warning, as it starts from neutral atoms. Every run is a single point at a structure that r²SCAN relaxed in our DFT code, in a cell that a learned potential had quenched. A defect's structure is a minimum from a search about one site. It needn't be the lowest there, nor its charge the stable one. The cell has one defect for about 100 O, and a uniform background cancels any charge. Its O are matched to the perfect film's by the least movement, which also names any vacant site, and a distance from the defect is from the nearest of that site and its H. r²SCAN and LAK are meta-GGAs, and HSE06 is a screened hybrid. A hyperfine coupling, as ESR or ENDOR sees it, is between the cell's one unpaired electron and a nucleus, with the atoms at rest, scalar relativity and no spin–orbit coupling. It has an isotropic (Fermi contact) part and a dipolar one, and its principal values include both. The core's polarisation is included for O, and left out for the metals. The nuclear g-factors are 5.586 for ¹H, −0.758 for ¹⁷O, 1.231 for ¹¹⁵In, 1.344 for ⁶⁹Ga and 0.350 for ⁶⁷Zn, from PySCF's table. An atom's spin is that within its own sphere, so the atoms' spins add up to less than one, and H's small sphere holds only about 37% of a neutral H atom's. The spread is the share of the atoms over which the spin lies, by the participation ratio of their spins' sizes. The pattern's standard deviation is that in field of all the ESR lines together, resolved splittings included, from the couplings of all the cell's In, Ga and H, taken as those isotopes, over all directions, at a g of 2 and in a much greater field. It isn't one line's width, and where one nucleus gives most of it, ESR may see separate lines. In, Ga and Zn count as bonded to O within 2.65, 2.35 and 2.5 Å, and to H within 2.45, 2.2 and 2.25, and H to O within 1.3. Sites with no such form, which can be most of them, give no value. Two sites that lead to one form count once, and a quantity is over those that have it in all its methods.", "film's_making": "The film is modelled by 6 cubic, periodic and stoichiometric cells of 168 atoms, with no surface and no hydrogen of their own. A learned potential cooled each from a melt, at 10 K/ps from 1,900 to 700 K, at no pressure. 2 more of this film's cells were dropped for beginning to crystallise. r²SCAN relaxed the cells to zero pressure, though a cube keeps a shear stress of about 1 GPa, and aged them: it put a vacancy (neutral, and +2) or a proton at each O, or a hydride beside each metal atom, relaxed, undid that and relaxed again, and kept any form that was over 0.04 eV lower with no O–O or metal–metal bond. A wider search can still find lower ones. A sputtered or ALD film isn't made so, and its structure may differ.", "known_errors": "Such a form is almost never the stable one, and many sites have none. Of about 2,100, 99% lay over the mean of the two neighbouring charges in HSE06, and a neutral H atom by 1.7 to 3.2 eV. In eight small radicals in r²SCAN, each element's largest principal values were on average within 3% of those of PySCF with all electrons. In another, whose spin lies in a p orbital of O, r²SCAN's isotropic part there was 50% too large, and HSE06's 4%. At a Zn with spin in its d shell, the core's term that is left out can exceed the isotropic coupling. In six defects' cells in r²SCAN, four k-points moved the largest isotropic coupling by at most 3%, though in three the gap closed, so a larger cell, which wasn't tried, might not hold the electron so. LAK's and HSE06's values are at r²SCAN's structure, and would differ at their own. No second code has repeated a film.", "lab_check": "Against the largest principal values at ten nuclei, of interstitial Zn in ZnSe, H in CaF₂, muonium in MgO and the radicals ZnH, GaO and InO, HSE06's median miss was 5%, with eight within 30%, which passes our bars of 15% and three quarters. r²SCAN's was 5%, and LAK's 6%. But the only Ga and In among them, in GaO and InO, were 46 and 68% too small in HSE06, 30 and 44% in r²SCAN, and 10 and 12% in LAK. We found no measured coupling of a vacancy, or in a film.", "summary_of": "Hyperfine couplings", "density_g/cm³": 6.31, "cells": 4, "the standard deviation of the whole ESR pattern at charge 0 (with one electron trapped on metals), in mT": {"values": 5, "how_many_of_those_are_of_a_form_that": {"lies over another that a wider search found at its site": 2, "is shallow in r²SCAN, and may ionise in a larger cell": 3, "relaxes to another structure in HSE06": 1, "relaxes to another structure in HSE06, and ionises": 1}, "mean": {"r²SCAN": 292.3, "LAK": 300.2, "HSE06": 311.2}, "standard_deviation": {"r²SCAN": 173.3, "LAK": 191.3, "HSE06": 185.3}, "least": {"r²SCAN": 66.9, "LAK": 62.5, "HSE06": 70.2}}, "¹H's isotropic coupling at an H that isn't a hydroxyl's at charge 0 (with one electron trapped on metals), in MHz": {"values": 5, "how_many_of_those_are_of_a_form_that": {"lies over another that a wider search found at its site": 2, "is shallow in r²SCAN, and may ionise in a larger cell": 3, "relaxes to another structure in HSE06": 1, "relaxes to another structure in HSE06, and ionises": 1}, "mean": {"r²SCAN": 59, "LAK": 54, "HSE06": 49}, "standard_deviation": {"r²SCAN": 35, "LAK": 32, "HSE06": 31}, "least": {"r²SCAN": 13, "LAK": 12, "HSE06": 10}}, "¹¹⁵In's isotropic coupling at the metal with the most spin at charge 0 (with one electron trapped on metals), in MHz": {"values": 4, "how_many_of_those_are_of_a_form_that": {"lies over another that a wider search found at its site": 2, "is shallow in r²SCAN, and may ionise in a larger cell": 2, "relaxes to another structure in HSE06": 1, "relaxes to another structure in HSE06, and ionises": 1}, "standard_deviation": {"r²SCAN": 1511, "LAK": 1707, "HSE06": 1619}, "least": {"r²SCAN": 1529, "LAK": 1508, "HSE06": 1559}, "most": {"r²SCAN": 5178, "LAK": 5605, "HSE06": 5499}}}